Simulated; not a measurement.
{"formula": "Mg2NiO4", "space_group": "Imma", "property": "effective masses", "method": {"name": "r²SCAN+U without spin–orbit coupling or phonons, as the bare bands' conductivity masses, averaged over each edge's carriers at 300 K", "program": "The DFT code and BoltzTraP2 26.3.1", "known_error": "We have no test on the edges of a gap that may lie between d levels, whose masses depend strongly on the functional and the U."}, "notes": ["A carrier's mass is the harmonic mean over directions.", "The distance to the next band is the least at one k-point, among the states within 0.1 eV of the edge.", "Values are capped at 50 mₑ. A heavier mass is only rough, and the interpolation's noise can make it far too light.", "Coordinates of k are in the reciprocal axes of the conventional cell.", "The remaining notes are on the crystal's structure and ground state.", "In a compound of low-spin Fe, Co or Ni without moments, the gap in r²SCAN+U can be too wide as well as too narrow."], "caution": "Some of these results are doubtful; see the notes after them.", "values": {"electron_mass_mₑ": 1.1, "electron_masses_by_direction_mₑ": {"along a": 0.83, "along b": 1.1, "along c": 1.7}, "electron_density_of_states_mass_mₑ": 2.7, "effective_density_of_conduction_states_at_300_K_per_cm3": 1.1e+20, "conduction_bottom_at": "near k = (0.42, 0.49, 0)", "distance_to_the_next_conduction_band_eV": 0.0, "hole_mass_mₑ": 2.4, "hole_masses_by_direction_mₑ": {"along b": 1.1, "along c": 3.5, "along a": "over 50"}, "hole_density_of_states_mass_mₑ": 4.8, "effective_density_of_valence_states_at_300_K_per_cm3": 2.6e+20, "valence_top_at": "Γ", "distance_to_the_next_valence_band_eV": 0.11}, "structure": {"cell": {"a": 5.778, "b": 5.807, "c": 8.365}, "sites": [["Mg", "4a", 0, 0, 0], ["Mg", "4e", 0, 0.25, 0.6068], ["Ni", "4c", 0.25, 0.25, 0.25], ["O", "8h", 0, 0.0339, 0.2494], ["O", "8i", 0.2348, 0.25, 0.0271]], "relaxed_in": "r²SCAN+U (U = 2.4 eV on Ni)", "starting_structure": "a guess, made by putting other elements into another crystal's structure, and relaxing or resizing it with learned potentials"}, "ground_state": {"method": "r²SCAN+U", "program": "dft", "energy_above_hull_meV_per_atom": 87, "magnetic_order": "none"}, "notes_on_the_results": {"notes": ["Holes, whose edge lies at Γ: 1.05 mₑ along b, 3.50 along c and 52 along a, with a harmonic mean of 2.39. Their density-of-states mass, with all bands and valleys, is 4.79 mₑ. At the edge's own wavevector, the next band lies 0.22 eV lower. Among the states within 0.1 eV of the edge, that vertical distance falls to about 0.11 eV.", "The gap of these bands, 0.76 eV, is well under HSE06's with spin–orbit coupling, 2.08, but HSE06 can overstate the gaps of such compounds, so either may be the nearer."]}, "run_times": {"this_property": ["r²SCAN+U single point with band energies, 6 runs (14 atoms, 300 k-points): from 5 s (bands at 64 k-points) to 11 s (bands at 320 k-points) on 16 vCPUs (AMD EPYC), summing to 55 s.", "r²SCAN+U single point with band energies (14 atoms, 300 k-points, bands at 1 k-point): 14 s on 4 vCPUs (AMD EPYC).", "BoltzTraP2, band interpolation and Boltzmann transport (14 atoms, 6 bands, 798 irreducible k-points): 55 s on 4 vCPUs (AMD EPYC).", "Together these used 19 vCPU-minutes."]}}